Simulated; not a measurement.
{"formula": "Rb3Hg2F9", "space_group": "P-3m1", "property": "orbital make-up of the electronic states", "method": {"name": "r²SCAN, with Löwdin's projections of the states", "program": "our DFT code", "known_error": "In our tests on 61 crystals, our DFT code and VASP agreed within 0.05 eV on a centre and 1 point on a share nine times in ten, but another choice of orbitals often changes a share by 10 to 60% of itself, and typically moves a centre by 0.1 eV, or by 0.3 for an early metal's d and 0.7 for a metal's p."}, "notes": ["Our DFT code projects the states on free atoms' orbitals, made orthogonal by Löwdin's method, and our own script averages over energy, so counts and shares are approximate.", "A shell's centre is the mean energy of the middle 80% of its filled states, over all its element's atoms, and its marks are the means around their 10% and 90% points. Its count includes its share of the bonds, so a formally empty shell has one too.", "What a shell has below the lowest energy that is counted, as in the 2s bands of N, O and F, is left out, so its count can be short.", "Energies are from the valence-band top, and states are counted down to −12 eV, or −17 for Rb 4p and Hg 5d. A shell may have gaps between its marks, so its centre is a mean and needn't be a level. Weight in a distant band can pull a mark far out, and the centre too.", "The shares of the highest filled and the lowest empty state are means over any states that are degenerate with them. Those within 0.3 eV can differ, since a flatter band nearby can outweigh that state.", "The rest of the states lies in shells that aren't named, such as most elements' outer s, or in no orbital, as between the atoms. Most metals' empty p shells aren't projected on, so their neighbours' counts and shares take in part of that weight.", "These states are calculated without spin–orbit coupling, which would split Hg 5d and Rb 4p.", "The remaining notes are on the crystal's structure and ground state.", "r²SCAN can choose the wrong magnetic order, or give one to a crystal that really has none."], "caution": "The crystal's structure or ground state is in some doubt; see the notes after the results.", "structure": {"cell": {"a": 6.165, "c": 7.827}, "sites": [["Rb", "1a", 0, 0, 0], ["Rb", "2d", "1/3", "2/3", 0.3697], ["Hg", "2d", "1/3", "2/3", 0.8349], ["F", "3e", 0.5, 0, 0], ["F", "6i", 0.1682, 0.8318, 0.6862]], "relaxed_in": "r²SCAN", "starting_structure": "a calculated one from the Alexandria database"}, "values": {"filled_shells": {"Rb 4p": {"electrons_per_atom": 6.0, "centre_eV": -8.11, "lower_mark_eV": -8.3, "upper_mark_eV": -7.9}, "Hg 5d": {"electrons_per_atom": 9.6, "centre_eV": -5.26, "lower_mark_eV": -6.7, "upper_mark_eV": -1.6}, "F 2p": {"electrons_per_atom": 5.7, "centre_eV": -2.39, "lower_mark_eV": -5.2, "upper_mark_eV": -1.2}}, "shares_within_0.3_eV_of_the_valence_band_top_percent": {"F 2p": 70, "Hg 5d": 28, "the rest": 2}, "shares_within_0.3_eV_of_the_conduction_band_bottom_percent": {"F 2p": 68, "Hg 5d": 31, "the rest": 1}, "shares_of_the_highest_filled_state_percent": {"F 2p": 69, "Hg 5d": 29, "the rest": 2}, "shares_of_the_lowest_empty_state_percent": {"F 2p": 67, "Hg 5d": 30, "the rest": 2}}, "ground_state": {"method": "r²SCAN", "program": "our DFT code", "energy_above_hull_meV_per_atom": 46, "magnetic_order": "antiferromagnetic", "kind_of_order_is_decided_in_this_method": false}, "notes_on_the_results": {"notes": ["The highest energy at which Rb 4p holds most of the states is −7.87 eV, and the next band begins 0.65 eV above that.", "The remaining notes are on the crystal's structure and ground state.", "The magnetic order is undecided, since the states that were compared may fill their orbitals differently.", "In its magnetic order, a distortion strains the crystal by up to 1.8% and shifts atoms by up to 0.04 Å, which is averaged out in the structure that is given.", "In r²SCAN, a gap as narrow as this crystal's is often half the real one, or less."]}, "run_times": {"this_property": ["Our DFT code, r²SCAN single point with density of states (28 atoms, 60 k-points, 378-point k-mesh for the density of states, spin-polarised): 82 s on 16 vCPUs (Intel Xeon)."]}}